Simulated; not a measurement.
{"formula": "Cs2V5O13", "space_group": "I4mm", "property": "piezoelectric response", "method": {"name": "r²SCAN+U (U = 1 eV on V), from the Berry phases and stresses of strained cells, the Born charges and the vibrations at Γ, at 0 K, with those charges from Berry phases, and with the electronic permittivity in HSE06, in its magnetic order and averaged over that order's domains", "program": "dft", "known_error": "In our tests of r²SCAN on three crystals like wurtzite, d₃₃ was 2 to 20% from the measured one, and a soft crystal's coefficients, or those whose electrons' and atoms' parts largely cancel, can be much further off; none of those tests was on a magnet."}, "notes": ["Perturbation theory here doesn't take r²SCAN with spin, so the electronic permittivity, on which k² and g rest in part, is HSE06's. In our tests HSE06's electronic permittivity was 5% below the measured one in MnO, and 7 to 25% below PBEsol+U's in four oxides.", "The coefficients are the independent ones of one structural domain, in Voigt's notation, with x along a and y in the plane of a and b. e is for a held strain, and d for a free crystal. Both change sign in the inverted crystal.", "The remaining notes are on the crystal's structure and ground state.", "r²SCAN+U can choose the wrong magnetic order, or give one to a crystal that really has none.", "A U can give moments to a compound with one d electron that really has none, as it does the metal SrVO₃, and VO₂, whose ions really pair."], "caution": "Some of these results are doubtful; see the notes after them.", "values": {"largest_longitudinal_e_C_per_m2": 0.17, "largest_longitudinal_d_pC_per_N": 4.0, "largest_shear_d_pC_per_N": null, "size_of_hydrostatic_d_pC_per_N": 7.8, "largest_longitudinal_g_mV_m_per_N": 71.0, "largest_thickness_coupling_k2_percent": 1.6, "largest_shear_thickness_coupling_k2_percent": null, "largest_clamped_film_e31f_C_per_m2": 0.22, "largest_harvesting_figure_GPa": 1.1, "e_C_per_m2": {"e15": -0.08, "e31": -0.24, "e33": -0.07}, "d_pC_per_N": null, "elastic_constants_GPa": {"C11": 62.4, "C12": 12.2, "C13": 6.1, "C33": 20.5, "C44": 12.4, "C66": 26.9}}, "structure": {"cell": {"a": 7.812, "c": 11.732}, "sites": [["Cs", "4b", 0, 0.5, 0], ["V", "2a", 0, 0, 0.1046], ["V", "8c", 0.2228, 0.2228, 0.7512], ["O", "2a", 0, 0, 0.9687], ["O", "8c", 0.17, 0.17, 0.1477], ["O", "8c", 0.2147, 0.2147, 0.3745], ["O", "8d", 0.2666, 0, 0.7333]], "relaxed_in": "r²SCAN+U (U = 1 eV on V)", "starting_structure": "a calculated one from the Materials Project"}, "ground_state": {"method": "r²SCAN+U", "program": "dft", "energy_above_hull_meV_per_atom": 0, "magnetic_order": "antiferromagnetic"}, "notes_on_the_results": {"notes": ["Those differ slightly, which adds to the error of any difference between the runs, and can by itself fail a check.", "Strain coefficients, for a free crystal, as calculated but too unsure to count: d₁₅ = −6.3, d₃₁ = −3.1 and d₃₃ = −1.7 pC/N.", "The longitudinal e is largest in size along any direction 50° from c, at −0.17 C/m². Of that, +0.15 comes from the electrons with the atoms held, and −0.32 from the atoms' shifts, to which the vibration at 791 cm⁻¹ (74% O and 26% V, by kinetic energy) gives −0.22.", "A plate's most nearly longitudinal thickness vibration has a coupling k² of up to 1.6%, with the plate's normal along (x, y, z) = (0.54, 0.00, 0.84). Along it, the static permittivity with the cell held is 5.7, and the stiffness against stretching is 28 GPa. A shear thickness vibration's k² is too unsure to count as a result, since a small error in the forces would change it by more than a quarter.", "In a film that its substrate holds in the plane, the transverse coefficient e₃₁,f, which is the charge on its faces for a stretch in the plane, is up to 0.22 C/m² in size, with the film's normal along c. With that normal, e₃₁,f is −0.22 C/m² for any stretch in the plane. Of the −0.22, +0.05 comes from the electrons with the atoms held, and −0.27 from the atoms' shifts, to which the vibration at 122 cm⁻¹ (87% O and 12% V, by kinetic energy) gives −0.20. The harvesting figure e₃₁,f²/ε is up to 1.1 GPa, with the normal along c, where the film's relative permittivity is 5.1.", "The strain coefficients d are too unsure to count one by one, since together they would change by more than a quarter with C₁₁, C₂₂, … C₆₆ each 1 GPa stiffer and the vibrations stiffer by their likely error. Most of that change comes from the vibrations, the lowest of which is at 35 cm⁻¹. So stiffened, the largest shear coefficient would be 4.3 pC/N. The largest longitudinal d is less sensitive, and is 4.0 pC/N in size, with the field along any direction 50° from c. A plate's largest voltage coefficient g is less sensitive, and is 71.0 mV m/N in size, with the field along any direction 46° from c. The hydrostatic coefficient, which is the polarisation that an equal pressure on all sides gives, is less sensitive, and is 7.8 pC/N in size. For a field along the polar axis, in whichever sense gives the larger result, the least of the three principal strain coefficients is 1.7 pC/N, so the crystal swells in every direction.", "Those oversensitive figures came out as follows: the shear k² 0.8% and the largest shear coefficient 6.3 pC/N.", "For comparison, the crystal was relaxed again and calculated wholly in PBEsol, with a U of 2.4 eV on V. Its volume there is 0.8% smaller. Its gap on the k-mesh is then 1.42 eV. That gives a largest longitudinal e of 0.18 C/m² and d of 5.4 pC/N. That relaxation, and any run in PBEsol with phonons or Berry phases, count in this record's times, but not in its values."]}, "run_times": {"this_property": ["r²SCAN+U finite-difference Γ-point phonons with their ground state (40 atoms, 32 k-points, spin-polarised): 2.7 h on 16 vCPUs (Intel Xeon).", "r²SCAN+U single point with Berry-phase polarisation, 2 runs (40 atoms, 100 k-points, spin-polarised): 33 to 34 s each on one H100 GPU.", "r²SCAN+U single point with Berry-phase polarisation, 38 runs (40 atoms, 100 k-points, spin-polarised): 3.1 to 11 min each on 32 vCPUs, summing to 3.5 h.", "HSE06 single point (40 atoms, 16 k-points, spin-polarised): 18 min on 16 vCPUs (AMD EPYC).", "HSE06 DFPT permittivity and Born charges with their ground state (40 atoms, 16 k-points, further k-points of its own for the field's response, spin-polarised): 12 min on 32 vCPUs (AMD EPYC).", "r²SCAN+U single point with Berry-phase polarisation, 7 runs (40 atoms, 48 k-points, spin-polarised): 36 to 50 s each on 16 vCPUs (AMD EPYC), summing to 5.0 min.", "PBEsol+U single point (40 atoms, 16 k-points, spin-polarised): 51 s on 4 vCPUs (Intel Xeon 6975P-C).", "PBEsol+U single point, 2 runs (40 atoms, spin-polarised): 3 s (16 k-points) and 4 s (72 k-points) on one H100 GPU.", "PBEsol+U search for the lowest filling of the orbitals (40 atoms, 4 k-points, spin-polarised, light settings): 22 s on 4 vCPUs (Intel Xeon 6975P-C).", "PBEsol+U relaxation (40 atoms, 16 k-points, spin-polarised, 6 steps): 17 s on 16 vCPUs (AMD EPYC).", "PBEsol+U single point with band energies (40 atoms, 72 k-points, bands at 42 k-points, spin-polarised): 5 s on one H100 GPU.", "PBEsol+U single point with band energies (40 atoms, 72 k-points, bands at 38 k-points, spin-polarised): 1.9 min on 16 vCPUs (AMD EPYC).", "PBEsol+U DFPT Γ-point phonons, permittivity and Born charges with their ground state (40 atoms, 32 k-points, further k-points of its own for the field's response, spin-polarised): 6.2 min on 16 vCPUs (Intel Xeon 6975P-C).", "PBEsol+U single point with Berry-phase polarisation, 7 runs (40 atoms, 48 k-points, spin-polarised): 24 to 38 s each on 16 vCPUs (AMD EPYC), summing to 3.5 min.", "Together these used 169 vCPU-hours and 80 s of an H100."]}}